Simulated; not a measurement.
{"formula": "PrBi2O4Cl", "space_group": "P4/mmm", "property": "electric field gradients and quadrupole couplings", "method": {"name": "r²SCAN", "program": "our DFT code", "known_error": "In our tests on 74 crystals, 83 quadrupole couplings of various elements lay typically 10% from the measured ones, and within 25% four times in five, though small ones can be far off."}, "notes": ["The gradients are for atoms at rest. Vzz is the tensor's principal value of largest size. A coupling is the size of eQVzz/h, for the isotope's tabulated quadrupole moment Q (Stone, IAEA, INDC(NDS)-0833, 2021, and for Bi arXiv:2503.19488). The gradients are calculated with harder PAW data than usual, which can change the gradients at elements other than Bi by about a tenth.", "Spin–orbit coupling is left out, which can move the gradients at and beside Bi. In our tests it moved some heavy elements' by next to nothing, and Bi's in Bi₂Se₃ by over half.", "Any hyperfine field from the 4f moments of Pr is left out.", "The remaining notes are on the crystal's structure and ground state.", "Pr is calculated as trivalent, with its 4f electrons held in the core, so their moment and levels are left out. Its PAW file is pslibrary's, regenerated with an added f projector that was set by agreement with VASP.", "Pr's filled 4f level can really lie above the anions' bands, and narrow the gap greatly.", "The gap in r²SCAN is typically 20 to 30% too narrow, by our tests.", "With spin–orbit coupling a gap in r²SCAN is usually too narrow, so it needn't be nearer the real one than the gap without.", "The ground state's values with spin–orbit coupling are our DFT code's without it, plus the changes that VASP finds in r²SCAN, since our DFT code can't add it with our PAW files that hold 4f electrons in the core."], "caution": "Some of these results are doubtful; see the notes after them.", "values": {"sites": {"Pr": {"Vzz_1e21_V_per_m2": null}, "Bi": {"Vzz_1e21_V_per_m2": -21.3, "asymmetry": 0.0, "Vzz_axis": "along c", "isotope": "209Bi", "quadrupole_coupling_size_MHz": 218, "highest_NQR_line_MHz": 36.3}, "O": {"Vzz_1e21_V_per_m2": 7.65, "asymmetry": 0.91, "isotope": "17O", "quadrupole_coupling_size_MHz": 4.74, "highest_NQR_line_MHz": 1.27}, "Cl": {"Vzz_1e21_V_per_m2": -0.58, "asymmetry": 0.0, "isotope": "35Cl", "quadrupole_coupling_size_MHz": 1.14, "highest_NQR_line_MHz": 0.571}}}, "structure": {"cell": {"a": 3.94, "c": 9.119}, "sites": [["Pr", "1a", 0, 0, 0], ["Bi", "2h", 0.5, 0.5, 0.282], ["O", "4i", 0, 0.5, 0.1642], ["Cl", "1b", 0, 0, 0.5]], "relaxed_in": "r²SCAN", "starting_structure": "a measured one from the Crystallography Open Database"}, "ground_state": {"method": "r²SCAN", "program": "our DFT code", "energy_above_hull_meV_per_atom": 0, "magnetic_order_without_4f_moments": "none"}, "notes_on_the_results": {"notes": ["In 10²¹ V/m², Vzz comes out as −10.6 (asymmetry 0.00) at Pr. That isn't given as a value, since the 4f electrons are frozen as a round shell, which leaves out their own gradient.", "By Löwdin's projections, Bi's p orbital along the axis of Vzz holds 0.66 electrons, and the two across it 0.53 each on average. These counts move charge from anions to cations, so they compare only between sites with like neighbours, and to about 0.03 electron. In our tests an imbalance of under 0.2 electron followed the gradient poorly.", "Where the asymmetry is near 1, Vzz's sign and axis say little.", "The remaining notes are on the crystal's structure and ground state.", "The ground state's band edges weren't searched for again with spin–orbit coupling, so its gap with that may be too wide."]}, "run_times": {"this_property": ["Our DFT code, r²SCAN single point with electric field gradients (8 atoms, 256 k-points, 800 eV cutoff): 16 s on 4 vCPUs (AMD EPYC).", "Our DFT code, r²SCAN single point (8 atoms, 256 k-points): 8 s on 4 vCPUs (AMD EPYC).", "Together these used 96 vCPU-seconds."]}}